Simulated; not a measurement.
{"formula": "CoU2O6", "space_group": "P321", "property": "lattice thermal conductivity", "of": {"temperature_K": 300}, "method": {"name": "the phonons' Boltzmann equation with three-phonon, four-phonon and isotope scattering but none by spins, and wave-like tunnelling between branches, on forces from r²SCAN+U", "program": "The DFT code, phono3py 4.13 and FourPhonon 1.3, with our own scripts for the force constants", "known_error": "In our test of r²SCAN near 300 K on 44 crystals that are bonded in three dimensions, it lay typically 13% above single crystals' measured values and 50% above polycrystals', and one in ten was off by a factor of 2. None of those was a metal or a magnet, or held hydrogen."}, "notes": ["The crystal is taken as perfectly ordered, and any mixing of its elements on one kind of site, as in a solid solution, would usually lower the conductivity, and greatly if their masses differ widely.", "The conductivity is a mean over directions, for the perfect lattice as it is at 0 K, whether or not that survives to this temperature.", "The forces are those of the ferrimagnetic state that was calculated, at 0 K. Heat that the spins carry is left out, and so is their scattering of phonons. That scattering would lower the lattice's part, above all where the spins are disordered. In our test at 300 K, MnF₂, MnO and MnTe, and NiO and Fe₂O₃ with a U, came out at 0.7 to 1.4 times their measured conductivities, but Cr₂O₃ at 3.4 times.", "The strongest bonds set the cubic forces' share, which says little of a loosely held atom.", "The carriers' medians are weighted by the heat that each mode carries, and that of the free path needn't be the product of the other two. These medians follow whichever modes still carry the heat, so more scattering can raise them.", "Branches are counted from the lowest at each wavevector.", "The phonons' mesh has 225 wavevectors, and a listed mode's share of the heat is that of all its equivalent wavevectors together. The modes nearest Γ also stand for the longer waves that the mesh misses, so their shares, and those of the lowest frequencies, depend on the mesh.", "Tunnelling between branches is in the conductivity, and is left out of the shares of the heat and of the medians.", "An element's sites are numbered in the order in which the structure lists them.", "The heat capacity and the diffusivity too are the vibrations' alone.", "Wavevectors q are in the reciprocal axes of the conventional cell.", "The vibrations are calculated without spin–orbit coupling, which can shift them with such heavy atoms.", "The remaining notes are on the crystal's structure and ground state.", "The ground state's moments on uranium are the spins alone, without the orbital moments that spin–orbit coupling brings. The real moments on uranium, and their order, may be quite different, or they may vanish.", "In our tests on oxides, the gap in r²SCAN with a U missed measured ones by 0.5 eV on average, and was about as often too wide as too narrow.", "With spin–orbit coupling a gap in r²SCAN+U is usually too narrow, so it needn't be nearer the real one than the gap without.", "r²SCAN+U can choose the wrong magnetic order, or give one to a crystal that really has none."], "structure": {"cell": {"a": 9.172, "c": 4.988}, "sites": [["Co", "1a", 0, 0, 0], ["Co", "2d", "1/3", "2/3", 0.4946], ["U", "3e", 0.354, 0, 0], ["U", "3f", 0.6882, 0, 0.5], ["O", "6g", 0.1109, 0.5673, 0.2643], ["O", "6g", 0.1007, 0.2236, 0.2238], ["O", "6g", 0.2181, 0.4441, 0.7257]], "relaxed_in": "r²SCAN+U (U = 2.3 eV on Co and 1 eV on uranium)", "starting_structure": "a calculated one from the Materials Project"}, "values": {"conductivity_W_per_m_K": 5.0, "conductivity_by_axis_W_per_m_K": {"a": 4.4, "b": 4.4, "c": 6.3}, "isotopically_pure_conductivity_W_per_m_K": 5.0, "conductivity_in_100_nm_grains_W_per_m_K": 3.3, "conductivity_by_axis_within_one_100_nm_grain_W_per_m_K": {"a": 2.9, "b": 2.9, "c": 4.2}, "frequency_below_which_heat_is_carried_in_100_nm_grains_cm-1": {"50%": 56, "90%": 142}, "percent_of_heat_by_the_lowest_three_branches_in_100_nm_grains": 63, "lattice_thermal_diffusivity_mm2_per_s": 2.0, "isochoric_heat_capacity_MJ_per_m3_K": 2.55, "heat_carriers": {"median_free_path_nm": 54, "median_speed_km_per_s": 2.3, "median_lifetime_ps": 20, "percent_of_heat_capacity_that_carries_half_the_heat": 0.69}, "frequency_below_which_heat_is_carried_cm-1": {"50%": 43, "90%": 110}, "percent_of_heat_by_frequency_cm-1": {"0 to 20": 5, "20 to 40": 39, "40 to 60": 28, "60 to 80": 9, "80 to 100": 6, "100 to 120": 4, "120 to 140": 2, "140 to 160": 1, "160 to 180": 0, "over 180": 5}, "percent_of_heat_by_branch": {"1": 32, "2": 28, "3": 16, "4": 4, "5": 2, "6": 3, "7 to 81": 15}, "modes_that_carry_the_most_heat": [{"branch": 2, "at": "q = (1/5, 0, 0)", "equivalent_wavevectors": 6, "frequency_cm-1": 26, "speed_km_per_s": 3.1, "lifetime_ps": 48, "percent_of_heat": 5.8}, {"branch": 3, "at": "q = (1/5, 0, 0)", "equivalent_wavevectors": 6, "frequency_cm-1": 40, "speed_km_per_s": 4.5, "lifetime_ps": 20, "percent_of_heat": 5.2}, {"branch": 1, "at": "q = (1/5, 0, 0)", "equivalent_wavevectors": 6, "frequency_cm-1": 19, "speed_km_per_s": 2.3, "lifetime_ps": 76, "percent_of_heat": 5.0}, {"branch": 1, "at": "q = (1/5, 0, 1/9)", "equivalent_wavevectors": 6, "frequency_cm-1": 24, "speed_km_per_s": 2.2, "lifetime_ps": 77, "percent_of_heat": 4.0}, {"branch": 1, "at": "q = (0, 1/5, 1/9)", "equivalent_wavevectors": 6, "frequency_cm-1": 24, "speed_km_per_s": 2.1, "lifetime_ps": 78, "percent_of_heat": 3.8}, {"branch": 2, "at": "q = (1/5, 0, 1/9)", "equivalent_wavevectors": 6, "frequency_cm-1": 31, "speed_km_per_s": 2.9, "lifetime_ps": 41, "percent_of_heat": 3.5}, {"branch": 1, "at": "q = (1/5, 1/5, 1/9)", "equivalent_wavevectors": 12, "frequency_cm-1": 40, "speed_km_per_s": 2.6, "lifetime_ps": 26, "percent_of_heat": 3.1}, {"branch": 3, "at": "q = (0, 0, 1/9)", "equivalent_wavevectors": 2, "frequency_cm-1": 35, "speed_km_per_s": 4.7, "lifetime_ps": 31, "percent_of_heat": 2.8}], "heat_capacity_weighted_anharmonic_linewidth_percent_of_frequency": 2.2, "cubic_forces_at_classical_thermal_displacements_percent_of_harmonic": 15, "four_phonon_percent_of_heat_carrying_phonons_scattering": 3, "tunnelling_percent_of_conductivity": 12}, "ground_state": {"method": "r²SCAN+U", "program": "dft", "energy_above_hull_meV_per_atom": 0, "magnetic_order": "ferrimagnetic"}, "notes_on_the_results": {"notes": ["The force constants were fitted to the forces in 52 randomly displaced supercells, with Born charges found by perturbation theory with PBEsol+U, on the crystal as relaxed in that, with a U of 3.32 eV on Co and 4 eV on uranium.", "The conductivity would be 3% higher without four-phonon scattering, and unchanged in the relaxation-time approximation.", "Our own correction for the longest sound waves, which phono3py's mesh samples poorly, gives 15% of the conductivity.", "The grains' walls are taken to scatter every phonon. The conductivity in grains includes 0.61 W/(m K) of tunnelling, which was calculated again with the walls' scattering added to the modes' widths. The values by axis within one grain include tunnelling.", "Tunnelling isn't calculated again for the mean values without four-phonon scattering and with one isotope of each element, but is held at 0.60 W/(m K).", "By the fitted force constants, the lowest optical mode at Γ is 74 cm⁻¹, moving the atoms mostly perpendicular to c, with 92% of its kinetic energy on U (56% on U1 and 36% on U2); and the lowest mode of the waves that double the cell, at M, is 46 cm⁻¹, moving the atoms mostly perpendicular to c, with 79% of its kinetic energy on U (40% on U2 and 39% on U1) and 13% on O. A mode can be low because its atoms are heavy, so these shares needn't show which atom is held most loosely.", "A separate calculation of its harmonic spectrum, by frozen waves, found no imaginary mode at its own wavevectors."]}, "run_times": {"this_property": ["Drawing of randomly displaced supercells: 2 s on 4 vCPUs (AMD EPYC).", "r²SCAN+U single point, 56 runs (spin-polarised): from 3.8 min (81 atoms, 4 k-points) to 55 min (135 atoms, 4 k-points) on 16 vCPUs (Intel Xeon), summing to 12 h.", "PBEsol+U single point, 2 runs (27 atoms, 36 k-points, spin-polarised): 2.2 to 2.5 min each on 4 vCPUs (Intel Xeon).", "PBEsol+U single point (27 atoms, 128 k-points, spin-polarised): 91 s on 16 vCPUs (Intel Xeon).", "PBEsol+U search for the lowest filling of the orbitals (27 atoms, 9 k-points, spin-polarised, light settings): 2.1 min on 4 vCPUs (Intel Xeon).", "PBEsol+U relaxation (27 atoms, 36 k-points, spin-polarised, 6 steps): 3.0 min on 16 vCPUs (Intel Xeon).", "PBEsol+U single point with band energies, 3 runs (27 atoms, 128 k-points, spin-polarised): from 94 s (bands at 41 k-points) to 2.4 min (bands at 15 k-points) on 16 vCPUs (Intel Xeon), summing to 5.9 min.", "PBEsol+U DFPT permittivity and Born charges with their ground state (27 atoms, 45 k-points, 96-point k-mesh for the field's response in a reduced basis, spin-polarised): 12 min on 16 vCPUs (Intel Xeon).", "phono3py and FourPhonon, phonon Boltzmann transport with three-phonon scattering and randomly sampled four-phonon processes, after a fit of force constants to given forces (27 atoms, 225 three-phonon q-points): 6.0 min on 16 vCPUs (AMD EPYC).", "Together these used 195 vCPU-hours."]}}